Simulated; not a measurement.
{"formula": "C11H15NO2", "space_group": "P2_1", "property": "Bader charges", "method": {"name": "r²SCAN+rVV10, with Bader's analysis of the density", "program": "our DFT code", "known_error": "In our tests on over 100 crystals, our DFT code's and VASP's mean charges of an element differed by 0.01 e in the median, and by about 0.3 e at most, in perchlorates, where our DFT code's match a calculation with all the electrons."}, "notes": ["Sites are numbered by element in the order of the structure's list, and are given only where an element's atoms differ by 0.05 e or more.", "A Bader charge is not an oxidation state: in a salt it's usually smaller, and in an alloy it also counts how the atoms share the space.", "Our own script averages the atoms' charges, and gives any maximum of the density on a bond between two like atoms of a non-metal or metalloid to those atoms.", "The remaining notes are on the crystal's structure and ground state.", "In a crystal of molecules, the gap in r²SCAN+rVV10 was typically 35 to 45% narrower than by G₀W₀ in our tests."], "structure": {"cell": {"a": 5.741, "b": 6.615, "c": 12.637, "beta": 98.27}, "sites": [["C", "2a", 0.038, 0, 0.3858], ["C", "2a", 0.0404, 0.2242, 0.1147], ["C", "2a", 0.0354, 0.608, 0.7089], ["C", "2a", 0.0976, 0.4971, 0.5322], ["C", "2a", 0.2228, 0.7517, 0.9131], ["C", "2a", 0.2471, 0.7199, 0.7186], ["C", "2a", 0.2674, 0.0691, 0.8019], ["C", "2a", 0.3113, 0.6002, 0.5428], ["C", "2a", 0.3251, 0.8429, 0.8181], ["C", "2a", 0.3826, 0.7099, 0.6355], ["C", "2a", 0.4079, 0.169, 0.7235], ["H", "2a", 0.0372, 0.4111, 0.4604], ["H", "2a", 0.1116, 0.1574, 0.0473], ["H", "2a", 0.0784, 0.0873, 0.7729], ["H", "2a", 0.119, 0.3757, 0.1281], ["H", "2a", 0.2018, 0.9156, 0.3933], ["H", "2a", 0.2565, 0.0389, 0.2235], ["H", "2a", 0.2553, 0.8517, 0.9825], ["H", "2a", 0.3, 0.31, 0.8997], ["H", "2a", 0.3803, 0.3321, 0.7236], ["H", "2a", 0.3506, 0.1158, 0.6423], ["H", "2a", 0.4212, 0.5959, 0.4801], ["H", "2a", 0.404, 0.6374, 0.2544], ["H", "2a", 0.4607, 0.587, 0.9993], ["H", "2a", 0.4508, 0.2903, 0.3558], ["H", "2a", 0.5171, 0.8337, 0.8375], ["O", "2a", 0.3187, 0.1625, 0.9048], ["O", "2a", 0.3314, 0.561, 0.9408], ["N", "2a", 0.0914, 0.0938, 0.2069]], "relaxed_in": "r²SCAN+rVV10", "starting_structure": "a measured one from the Crystallography Open Database"}, "values": {"mean_charges_e": {"C": 0.15, "H": 0.14, "O": -1.2, "N": -1.26}, "charges_of_unlike_sites_e": {"C1": -0.04, "C2": 0.38, "C3": 0.42, "C4": -0.04, "C5": 0.53, "C6": -0.04, "C7": 0.52, "C8": -0.04, "C9": 0.04, "C10": -0.07, "C11": -0.03, "H1": 0.06, "H2": 0.07, "H3": 0.01, "H4": 0.0, "H5": 0.05, "H6": 0.42, "H7": 0.04, "H8": 0.64, "H9": 0.03, "H10": 0.03, "H11": 0.04, "H12": -0.01, "H13": 0.63, "H14": 0.04, "H15": 0.01}, "mean_basin_volumes_Å3": {"C": 9.0, "H": 5.9, "O": 15.6, "N": 14.3}}, "ground_state": {"method": "r²SCAN+rVV10", "program": "our DFT code", "energy_above_hull_meV_per_atom": 141, "magnetic_order": "none"}, "notes_on_the_results": {"notes": ["The basins leave out 2% of the cell, where the density is under 0.001 electrons per bohr³."]}, "run_times": {"this_property": ["Our DFT code, r²SCAN+rVV10 single point with Bader charges (58 atoms, 96 k-points): 37 s on 16 vCPUs (AMD EPYC)."]}}